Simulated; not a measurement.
{"formula": "MgPdAu6", "space_group": "Fmmm", "property": "Mössbauer parameters", "of": {"nucleus": "197Au"}, "method": {"name": "r²SCAN", "program": "dft", "known_error": "Those of linear gold(I) were 11 to 38% too small, and those of square-planar gold(III) up to 1.9 mm/s off, most of all where the measured one is near zero."}, "notes": ["Spin–orbit coupling is left out, which can move the gradients at and beside Au. In our tests it moved some heavy elements' by next to nothing, and Bi's in Bi₂Se₃ by over half.", "Where the asymmetry is near 1, the signs and Vzz's axis say little."], "caution": "Some of these results are doubtful; see the notes after them.", "values": {"sites": {"Au1": {"isomer_shift_mm_per_s": null, "quadrupole_splitting_mm_per_s": -0.37, "Vzz_1e21_V_per_m2": -3.18, "asymmetry": 0.84, "Vzz_axis": "along a (towards a neighbouring Au)"}, "Au2": {"isomer_shift_mm_per_s": null, "quadrupole_splitting_mm_per_s": 0.91, "Vzz_1e21_V_per_m2": 8.08, "asymmetry": 0.62, "Vzz_axis": "at 90° to its shortest bond (to Au)"}}}, "structure": {"cell": {"a": 5.768, "b": 8.113, "c": 11.663}, "sites": [["Mg", "4a", 0, 0, 0], ["Pd", "4b", 0, 0, 0.5], ["Au", "8i", 0, 0, 0.2518], ["Au", "16j", 0.25, 0.25, 0.1219]], "relaxed_in": "r²SCAN", "starting_structure": "a calculated one from the Alexandria database"}, "ground_state": {"method": "r²SCAN", "program": "dft", "energy_above_hull_meV_per_atom": 19, "magnetic_order": "none"}, "notes_on_the_results": {"notes": ["The parameters are for atoms at rest. Velocities are for the γ ray of 77.3 keV. The splitting has the sign of eQVzz, for the ground level's tabulated quadrupole moment Q of +547 mb (Stone, IAEA, INDC(NDS)-0833, 2021). A site's number counts its element's sites in the structure's order.", "At Au1 the isomer shift comes out as −0.06 mm/s.", "At Au1, a coarser mesh of k-points changes the quadrupole splitting by 0.02 mm/s.", "At Au2 the isomer shift comes out as +0.49 mm/s.", "By Löwdin's projections in the DFT code, Au1's d orbitals hold 9.78 electrons, and dxy + dx²−y² − (dxz + dyz)/2 − dz² is +0.01, with z along the axis of Vzz; Au2's d orbitals hold 9.78 electrons, and dxy + dx²−y² − (dxz + dyz)/2 − dz² is 0.00, with z along the axis of Vzz. These counts move charge from anions to cations, so they compare only between sites with like neighbours, and to about 0.03 electron. A positive imbalance makes Vzz more positive, but uneven p orbitals, which aren't counted, often outweigh it.", "The isomer shift is against a source in Pt, from the density at the nucleus by a straight line that is fitted to the measured shifts of 12 sites. It misses those by nearly a fifth of their range, so the shift isn't given as a value.", "The remaining notes are on the crystal's structure and ground state.", "Another structure of this formula, one built by analogy with a form of MgPtAu₆, in space group I4/mmm, lies 13 meV per atom below the crystal."]}, "run_times": {"this_property": ["r²SCAN single point with electric field gradients (8 atoms, 2,880 k-points): 81 s on 4 vCPUs (Intel Xeon).", "r²SCAN single point with electric field gradients on a coarser k-mesh as a check (8 atoms, 1,440 k-points): 2.0 min on 4 vCPUs (Intel Xeon).", "r²SCAN single point (8 atoms, 720 k-points): 42 s on 4 vCPUs (AMD EPYC).", "Together these used 16 vCPU-minutes."]}}